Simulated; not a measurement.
{"material": "K(110) on ZrO₂(210) (polar orthorhombic hafnia structure)", "family": "metal films on oxides and halides", "design": {"metal": "K(110)", "substrate": "o-ZrO2(210)"}, "interface": "K(110) on ZrO₂(210) (polar orthorhombic hafnia structure)", "metal_structure": "bcc", "model": "A clean film on a clean face, at 0 K. It is strained to a common cell with at least six of its atoms to a layer, and never to a smaller one or a multiple of that, even where the two lattices match, so it usually meets the face at many different sites. The work of adhesion is the work to part them, or twice the metal's surface energy if that is less. The contact angle follows from it by the Young–Dupré equation.", "method": "r²SCAN+rVV10 with PAW at 450 eV, in the DFT code. The learned potential PET-MAD searched for the face's reconstruction and the film's placing, and DFT relaxed the lowest that it found, with the ceramic's lower half held and the film's outer layers rigid. There is no dipole correction. Each material's crystal and surface energy, and an insulator's band edges, were calculated once beforehand, and aren't among this design's timed runs.", "check_against_measurements": {"summary": "The work of adhesion was compared with published wetting, mostly read at second hand (Harding 1970, Ogino 1973, Li 1992, Gladkikh 2015, and others). Nearly all is of liquid drops, whose works were divided by 0.78, the median ratio of the liquids' measured tensions to the calculated surface energies. On 46 pairs, changes were 0.73 J/m² off, against 0.84 for predicting none, but changes of substrate alone were no better than predicting none, and Fe, Co and Ni on silica came out about 1 J/m² too low. So the least change is supported only for a change of metal. A single contact angle, fitted to all pairs, does better, at 0.60. Pairs that reacted in the laboratory were left out, though some are allowed here, such as Ti on MgO. The angle was not scored, and the height and the barrier are unchecked. Three pairs that were found later, on Y₂O₃ and BaTiO₃, were missed by 0.4 to 0.6 J/m², and leave those figures nearly as they are. Only 16 of the listed crystals were compared, so the rest are unchecked, as are films of Sb, Bi and compounds.", "properties": {"work of adhesion": {"bar": "missed, with an error in a change of 0.73 J/m² where at most 0.45 was allowed, and 73% of signs right where 80% were needed", "least_change_taken_as_resolved": "0.8 J/m²"}}, "failed": {"a work of adhesion's change between two substrates": "an error in a change of 0.68 J/m², against a bar of 0.45 and 0.60 for predicting no change"}}, "warnings": ["A barrier below about 1 eV may be no barrier at all, since r²SCAN's Fermi level stops near its own conduction edge, which lies up to 0.8 eV below HSE06's."], "caution": "Some of these results are doubtful; see the notes after them.", "work_of_adhesion_J_per_m2": 0.26, "work_to_part_J_per_m2": 0.76, "work_to_part_before_sides_relax_J_per_m2": 0.99, "work_to_part_by_PET_MAD_J_per_m2": 0.77, "given_back_as_sides_relax_J_per_m2": {"film": 0.12, "ceramic": 0.11}, "contact_angle_degrees": 0, "metal_surface_energy_J_per_m2": 0.13, "ceramic_surface_energy_mean_of_both_faces_J_per_m2": 1.75, "first_layer_above_highest_ceramic_atom_angstrom": 1.63, "first_layer_to_nearest_ceramic_atom": {"K–O": {"least_angstrom": 2.58, "mean_angstrom": 2.64, "film_atoms": 6, "film_atoms_near_the_least": 6, "near_means_within_angstrom": 0.35}, "K–Zr": {"least_angstrom": 3.63, "mean_angstrom": 3.71, "film_atoms": 6, "film_atoms_near_the_least": 6, "near_means_within_angstrom": 0.35}}, "in_the_top_angstrom_of_a_cell_of_the_bare_face": "4 O and 2 Zr", "area_angstrom2": 116.1, "film_principal_strains": [0.0148, -0.041], "angle_as_laid_between_film_shortest_in_plane_bond_and_face_shortest_repeat_degrees": 56.2, "k_mesh": [5, 1, 1], "electron_barrier_with_HSE06_edges_eV": 0.76, "ceramic_HSE06_gap_on_its_mesh_eV": 5.52, "barrier_range_over_the_middle_atoms_eV": 0.73, "barrier_definition": "The bulk's HSE06 conduction edge, lined up on the electrostatic potential at the slab's middle atoms, less the slab's r²SCAN+rVV10 Fermi level. The range is the span of those atoms' line-ups. That span is between single sites of a thin, relaxed slab, and isn't the mean's error. In 173 test designs the innermost atoms alone moved the mean by at most about 0.25 eV.", "bulk_HSE06_and_r2SCAN_edges_seconds_on_16_CPUs": 137, "crystals": ["ZrO₂ is indexed in Pca21, with a = 5.271 Å, b = 5.061 Å, c = 5.084 Å, as DFT relaxed it. It started from the Materials Project's entry mp-556605, which PET-MAD relaxed first."], "structure_relaxed_by_PET_MAD": {"cell_angstrom": [[0.0, 5.084, 0.0], [-22.826, 0.0, 0.0], [0.0, 0.0, 33.185]], "elements": ["O", "O", "Zr", "Zr", "Zr", "Zr", "O", "O", "O", "O", "O", "O", "O", "O", "O", "O", "O", "O", "Zr", "Zr", "Zr", "Zr", "O", "O", "O", "O", "Zr", "Zr", "Zr", "Zr", "O", "O", "O", "O", "O", "O", "O", "O", "O", "O", "O", "O", "Zr", "Zr", "Zr", "Zr", "O", "O", "O", "O", "Zr", "Zr", "Zr", "Zr", "O", "O", "O", "O", "O", "O", "O", "O", "O", "O", "O", "O", "Zr", "Zr", "Zr", "Zr", "O", "O", "O", "O", "Zr", "Zr", "Zr", "Zr", "O", "O", "O", "O", "O", "O", "O", "O", "O", "O", "O", "O", "Zr", "Zr", "Zr", "Zr", "O", "O", "K", "K", "K", "K", "K", "K", "K", "K", "K", "K", "K", "K", "K", "K", "K", "K", "K", "K", "K", "K", "K", "K", "K", "K"], "positions_angstrom": [[-1.14, 0.905, 5.537], [-12.553, 0.905, 5.537], [-11.19, 2.089, 6.309], [-22.603, 2.089, 6.309], [-5.427, 0.148, 6.143], [-16.84, 0.148, 6.143], [-6.975, 1.186, 5.5], [-18.388, 1.186, 5.5], [-3.834, 1.357, 6.306], [-15.247, 1.357, 6.306], [-3.708, 3.948, 6.546], [-15.121, 3.948, 6.546], [-9.582, 0.937, 6.485], [-20.995, 0.937, 6.485], [-9.53, 3.463, 6.622], [-20.943, 3.463, 6.622], [-6.193, 3.498, 6.89], [-17.606, 3.498, 6.89], [-7.883, 2.297, 6.917], [-19.296, 2.297, 6.917], [-2.206, 0.11, 7.046], [-13.618, 0.11, 7.046], [-0.918, 3.475, 7.254], [-12.331, 3.475, 7.254], [-5.745, 0.954, 7.963], [-17.158, 0.954, 7.963], [-4.341, 2.63, 7.973], [-15.754, 2.63, 7.973], [-9.827, 4.919, 8.22], [-21.24, 4.919, 8.22], [-0.275, 0.998, 8.043], [-11.688, 0.998, 8.043], [-8.247, 1.211, 8.626], [-19.659, 1.211, 8.626], [-8.144, 3.771, 8.846], [-19.556, 3.771, 8.846], [-2.832, 1.285, 8.72], [-14.245, 1.285, 8.72], [-2.765, 3.809, 9.026], [-14.178, 3.809, 9.026], [-10.61, 3.28, 9.332], [-22.022, 3.28, 9.332], [-1.084, 2.549, 9.271], [-12.496, 2.549, 9.271], [-6.64, 0.007, 9.559], [-18.053, 0.007, 9.559], [-5.507, 3.253, 9.575], [-16.92, 3.253, 9.575], [-10.1, 0.771, 10.356], [-21.513, 0.77, 10.355], [-8.918, 2.508, 10.327], [-20.331, 2.508, 10.327], [-2.953, 0.082, 10.545], [-14.365, 0.083, 10.545], [-4.9, 0.718, 10.649], [-16.313, 0.718, 10.649], [-1.352, 1.352, 10.953], [-12.766, 1.355, 10.954], [-1.257, 3.906, 11.191], [-12.669, 3.909, 11.192], [-7.387, 1.2, 11.108], [-18.798, 1.201, 11.108], [-7.296, 3.734, 11.252], [-18.71, 3.735, 11.252], [-3.794, 3.557, 11.807], [-15.205, 3.562, 11.806], [-5.687, 2.414, 11.581], [-17.098, 2.417, 11.579], [-11.148, 0.108, 11.976], [-22.562, 0.106, 11.974], [-9.744, 3.534, 12.015], [-21.158, 3.531, 12.016], [-3.178, 1.022, 12.721], [-14.595, 1.03, 12.72], [-1.904, 2.708, 12.811], [-13.317, 2.713, 12.811], [-7.685, 4.818, 12.936], [-19.097, 4.819, 12.936], [-9.341, 0.959, 13.094], [-20.753, 0.958, 13.091], [-6.062, 0.898, 13.42], [-17.477, 0.899, 13.425], [-5.954, 3.455, 13.352], [-17.364, 3.457, 13.349], [-0.432, 1.419, 13.422], [-11.846, 1.424, 13.423], [-0.302, 3.898, 13.656], [-11.713, 3.903, 13.657], [-8.486, 3.728, 14.488], [-19.901, 3.728, 14.487], [-10.112, 2.667, 13.871], [-21.525, 2.663, 13.871], [-4.37, 4.69, 13.449], [-15.784, 4.694, 13.447], [-3.02, 3.556, 14.368], [-14.431, 3.564, 14.368], [-24.214, 5.222, 15.6], [-20.634, 4.873, 16.899], [-32.039, 4.885, 16.878], [-29.247, 7.453, 15.642], [-40.667, 2.382, 15.642], [-35.63, 5.242, 15.596], [-23.578, 7.377, 19.756], [-19.251, 2.414, 20.349], [-30.722, 7.402, 20.337], [-27.298, 4.883, 19.173], [-38.693, 5.019, 19.179], [-35.001, 2.655, 19.754], [-24.931, 3.775, 23.937], [-21.127, 6.317, 23.937], [-32.54, 3.775, 23.937], [-28.736, 6.317, 23.937], [-40.148, 3.775, 23.937], [-36.344, 6.317, 23.937], [-24.931, 6.317, 27.686], [-21.127, 3.775, 27.686], [-32.54, 6.317, 27.686], [-28.736, 3.775, 27.686], [-40.148, 6.317, 27.686], [-36.344, 3.775, 27.686]]}, "structure_relaxed_by_DFT": {"cell_angstrom": [[0.0, 5.084, 0.0], [-22.826, 0.0, 0.0], [0.0, 0.0, 33.185]], "elements": ["O", "O", "Zr", "Zr", "Zr", "Zr", "O", "O", "O", "O", "O", "O", "O", "O", "O", "O", "O", "O", "Zr", "Zr", "Zr", "Zr", "O", "O", "O", "O", "Zr", "Zr", "Zr", "Zr", "O", "O", "O", "O", "O", "O", "O", "O", "O", "O", "O", "O", "Zr", "Zr", "Zr", "Zr", "O", "O", "O", "O", "Zr", "Zr", "Zr", "Zr", "O", "O", "O", "O", "O", "O", "O", "O", "O", "O", "O", "O", "Zr", "Zr", "Zr", "Zr", "O", "O", "O", "O", "Zr", "Zr", "Zr", "Zr", "O", "O", "O", "O", "O", "O", "O", "O", "O", "O", "O", "O", "Zr", "Zr", "Zr", "Zr", "O", "O", "K", "K", "K", "K", "K", "K", "K", "K", "K", "K", "K", "K", "K", "K", "K", "K", "K", "K", "K", "K", "K", "K", "K", "K"], "positions_angstrom": [[-1.14, 0.905, 5.537], [-12.553, 0.905, 5.537], [-11.19, 2.089, 6.309], [-22.603, 2.089, 6.309], [-5.427, 0.148, 6.143], [-16.84, 0.148, 6.143], [-6.975, 1.186, 5.5], [-18.388, 1.186, 5.5], [-3.834, 1.357, 6.306], [-15.247, 1.357, 6.306], [-3.708, 3.948, 6.546], [-15.121, 3.948, 6.546], [-9.582, 0.937, 6.485], [-20.995, 0.937, 6.485], [-9.53, 3.463, 6.622], [-20.943, 3.463, 6.622], [-6.193, 3.498, 6.89], [-17.606, 3.498, 6.89], [-7.883, 2.297, 6.917], [-19.296, 2.297, 6.917], [-2.206, 0.11, 7.046], [-13.618, 0.11, 7.046], [-0.918, 3.475, 7.254], [-12.331, 3.475, 7.254], [-5.745, 0.954, 7.963], [-17.158, 0.954, 7.963], [-4.341, 2.63, 7.973], [-15.754, 2.63, 7.973], [-9.827, 4.919, 8.22], [-21.24, 4.919, 8.22], [-0.275, 0.998, 8.043], [-11.688, 0.998, 8.043], [-8.247, 1.211, 8.626], [-19.659, 1.211, 8.626], [-8.144, 3.771, 8.846], [-19.556, 3.771, 8.846], [-2.832, 1.285, 8.72], [-14.245, 1.285, 8.72], [-2.765, 3.809, 9.026], [-14.178, 3.809, 9.026], [-10.61, 3.28, 9.332], [-22.022, 3.28, 9.332], [-1.084, 2.549, 9.271], [-12.496, 2.549, 9.271], [-6.64, 0.007, 9.559], [-18.053, 0.007, 9.559], [-5.507, 3.253, 9.575], [-16.92, 3.253, 9.575], [-10.104, 0.77, 10.302], [-21.518, 0.77, 10.302], [-8.91, 2.498, 10.361], [-20.323, 2.498, 10.362], [-2.991, 0.058, 10.608], [-14.404, 0.059, 10.608], [-4.901, 0.751, 10.562], [-16.315, 0.752, 10.561], [-1.349, 1.314, 10.908], [-12.762, 1.314, 10.907], [-1.249, 3.875, 11.172], [-12.662, 3.876, 11.172], [-7.385, 1.204, 11.065], [-18.797, 1.205, 11.065], [-7.247, 3.728, 11.261], [-18.66, 3.729, 11.261], [-3.803, 3.55, 11.82], [-15.216, 3.553, 11.821], [-5.639, 2.412, 11.645], [-17.05, 2.415, 11.643], [-11.15, 0.088, 11.955], [-22.563, 0.087, 11.956], [-9.706, 3.559, 11.972], [-21.12, 3.559, 11.973], [-3.213, 0.971, 12.653], [-14.629, 0.973, 12.65], [-1.937, 2.684, 12.802], [-13.35, 2.686, 12.801], [-7.674, 4.82, 12.924], [-19.087, 4.82, 12.926], [-9.341, 0.987, 13.001], [-20.754, 0.988, 13.001], [-6.05, 0.958, 13.289], [-17.467, 0.958, 13.295], [-5.932, 3.514, 13.4], [-17.343, 3.515, 13.398], [-0.433, 1.404, 13.388], [-11.846, 1.405, 13.387], [-0.265, 3.898, 13.617], [-11.676, 3.899, 13.615], [-8.507, 3.744, 14.436], [-19.922, 3.746, 14.438], [-10.129, 2.639, 13.87], [-21.542, 2.639, 13.872], [-4.381, 4.736, 13.657], [-15.794, 4.739, 13.659], [-2.926, 3.491, 14.327], [-14.335, 3.494, 14.326], [-24.205, 5.173, 15.653], [-20.518, 4.68, 16.906], [-31.93, 4.674, 16.888], [-29.206, 7.415, 15.646], [-40.627, 2.342, 15.645], [-35.61, 5.181, 15.649], [-23.39, 7.252, 19.728], [-19.072, 2.258, 20.293], [-30.66, 7.057, 20.276], [-27.167, 4.653, 18.934], [-38.542, 4.94, 18.859], [-34.846, 2.563, 19.72], [-24.927, 3.782, 23.876], [-21.123, 6.324, 23.876], [-32.536, 3.782, 23.876], [-28.732, 6.324, 23.876], [-40.144, 3.782, 23.876], [-36.34, 6.324, 23.876], [-24.927, 6.324, 27.625], [-21.123, 3.782, 27.625], [-32.536, 6.324, 27.625], [-28.732, 3.782, 27.625], [-40.144, 6.324, 27.625], [-36.34, 3.782, 27.625]]}, "work_of_adhesion_is_capped": "The calculated work to part is larger than the metal's own work of cohesion, so the work of adhesion is the latter. The work to part is the interface's, and a margin of under about 0.1 J/m² doesn't settle which would break first.", "notes_on_the_results": {"warnings": ["The first layer's atoms have moved sideways against one another by 1.4 Å in rms, so that layer has turned or rearranged under the rest of the film, and the results are for that structure. In PET-MAD this placing takes 0.77 J/m² to part, against a median of 0.74 for all 16.", "Relaxed from where they part, the two sides would give 0.82 J/m². The work to part is less, since a side lies lower when it's relaxed as it was first made."]}, "run_times": ["search of a film's placings with PET-MAD (120 atoms): 167 s on 16 vCPUs (Intel Xeon).", "r²SCAN+rVV10 relaxation of a slab, 5 runs (24 to 120 atoms): 23 to 436 s each on 16 vCPUs (AMD EPYC, Intel Xeon).", "r²SCAN+rVV10 levels of a slab (120 atoms): 95 s on 16 vCPUs (Intel Xeon)."]}